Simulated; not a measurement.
{"formula": "Co4Ni4Ir", "space_group": "C2/m", "property": "magnetocrystalline anisotropy and orbital moments", "method": {"name": "r²SCAN with spin–orbit coupling, in the projected form, by second variation, summed by tetrahedra, without the spins' canting", "program": "dft", "known_error": "On 20 ferromagnetic metals in our tests, given their measured structures and orders, it had the measured easy direction for 16 and the anisotropy constant within a factor of two for 10, but another order can reverse its sign. r²SCAN has no unique form for spins that can tilt. On 60 random magnets with small cells, in the DFT code but with smearing, older PAW data and coarser k-meshes, the spin–orbit part in its multicollinear form, which we trust less, differed from the projected form's by a median of 21%, and had the other sign for 6."}, "notes": ["The anisotropy is for 0 K, and includes the dipolar energy. We haven't tested the orbital moments against measurements.", "An element's sites are numbered as they come in the structure.", "The remaining notes are on the crystal's structure and ground state.", "r²SCAN puts the magnetic metals Cr, Fe and Co too low in energy beside many of their compounds, so one that has been made can seem unstable, most of all where that element is among its competing phases.", "The magnetic orders were compared without spin–orbit coupling, which is strong on Ir, and can change which is lowest.", "r²SCAN can give a metal moments that are too large, or that the real one lacks, and can choose the wrong order."], "caution": "Some of these results are doubtful; see the notes after them.", "values": {"anisotropy_constant_MJ_per_m3": 0.059, "anisotropy_energy_meV_per_magnetic_atom": 0.0046, "easy_axis": "b", "hard_axis": "[1 0 0.27]", "direction_is_clear_of_the_k_point_error": false, "spin_magnetisation_T": 1.3, "orbital_moments_μB": {"spins along b": {"Co1": 0.083, "Co2": 0.089, "Ni1": 0.043, "Ni2": 0.05, "Ir": 0.12}, "spins along [0.10 0 1]": {"Co1": 0.074, "Co2": 0.098, "Ni1": 0.048, "Ni2": 0.044, "Ir": 0.126}}}, "structure": {"cell": {"a": 10.675, "b": 3.577, "c": 5.533, "beta": 108.56}, "sites": [["Co", "4i", 0.2249, 0, 0.3357], ["Co", "4i", 0.3294, 0, 0.0019], ["Ni", "4i", 0.1123, 0, 0.6645], ["Ni", "4i", 0.4428, 0, 0.6592], ["Ir", "2a", 0, 0, 0]], "relaxed_in": "r²SCAN", "starting_structure": "a calculated one from the Alexandria database"}, "ground_state": {"method": "r²SCAN", "program": "dft", "energy_above_hull_meV_per_atom": 26, "magnetic_order": "ferromagnetic"}, "notes_on_the_results": {"notes": ["Spin–orbit coupling is added to the collinear state by second variation. In r²SCAN the spin moments within atomic spheres are Co1 2.01, Co2 2.04, Ni1 0.78, Ni2 0.75, Ir 0.78 μB. The magnetic atoms are taken to be those of Co1, Co2, Ni1 and Ni2.", "The easiest direction comes out as b. Spins along [0.10 0 1] cost 0.0046 meV per magnetic atom more, and along [1 0 0.27], the hardest, 0.1324. The barrier between the first two is K = 0.059 MJ/m³, to within about 0.058 from the k-points and how they are summed. K is too near its error, so which direction is easier isn't settled.", "In meV per magnetic atom, the energy along [0.10 0 1] less that along b is made of −0.0025 from spin–orbit coupling in second variation with smearing, +0.0065 from removing the smearing and +0.0006 from the dipolar fields between the atoms (without a sample's shape). Half the change in each element's spin–orbit energy is Co −0.0732, Ni +0.1238, Ir −0.0349. That splits what two elements cause together equally between them, and would add up to the first part if second order were exact. The shares leave out what removing the smearing adds, so they are at best a rough guide to which element causes the anisotropy.", "Orbital moments are means over a site's atoms, projected on orthogonalised (Löwdin) atomic orbitals, in second variation, and positive where parallel to the atom's spin.", "The anisotropy field 2|K|/M would be 0.114 T and the hardness 0.21, but no field, magnetic hardness or energy product is given as a value, since K's sign isn't settled.", "The elements' parts nearly cancel, so second variation may be far off a self-consistent result.", "The dipolar part is summed over the spin density of the run without spin–orbit coupling. It leaves out each atom's field on itself, taking an atom to be all the points that lie nearest to it.", "In its projected form, r²SCAN sees the spin density only along the direction that is being tested, so a tilt of the spins away from that direction has no exchange field. Symmetry lets the spins cant when they lie along some of these directions. The projected form leaves out the energy of that canting, which can exceed the whole anisotropy, and reverse its sign.", "The finest k-mesh has 11,664 points. The directions' energies are summed on it by tetrahedra, which have no smearing but converge more slowly with the k-mesh. The density, the spin and orbital moments and the elements' shares have a Gaussian smearing of 0.1 eV. The PAW data and the cutoff, of 627 eV, are the defaults of the DFT code."]}, "run_times": {"this_property": ["r²SCAN single point (9 atoms, 432 k-points, spin-polarised): 22 s on 8 vCPUs (Intel Xeon).", "NumPy and SciPy, dipolar sum over the spin density: 3 s on 8 vCPUs (Intel Xeon).", "r²SCAN single point with force-theorem magnetic anisotropy, continued from the converged state, 2 runs (9 atoms, 432 k-points, spin-polarised): 4.7 min (3,456-point k-mesh for the non-self-consistent bands) and 29 min (11,664-point k-mesh for the non-self-consistent bands) on 8 vCPUs (Intel Xeon).", "Together these used 4.6 vCPU-hours."]}}